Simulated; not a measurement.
{"formula": "CuMnGaSe3", "space_group": "Cm", "property": "infrared spectrum", "method": {"name": "r²SCAN, from the harmonic vibrations at Γ and the Born charges, with those charges from Berry phases, and with the electronic permittivity in PBEsol+U (U = 3.9 eV on Mn)", "program": "dft", "known_error": "In our tests of r²SCAN on 200 measured infrared and Raman lines of 41 crystals, half of the frequencies were within 1.6% and nine in ten within 7%, soft ones worst, but no intensity was compared with a measurement; none of those tests was on a magnet."}, "notes": ["By symmetry, the optical modes are 10A′ + 5A″, seen in both Raman and infrared spectra.", "Only a few kinds of bond are examined in naming a mode's motion, so it may also stretch others.", "The magnetic order has less symmetry than the atoms, and the modes are averaged over its domains, so any splitting that it causes is left out.", "The lines are at their harmonic, transverse frequencies. Stability away from Γ wasn't calculated. Intensities are areas, averaged over directions and for a mole of the formula as it's written. A relative one has the largest as 100. Brackets give the direction of the field that is absorbed. Only the main shares of the kinetic energy are given.", "The remaining notes are on the crystal's structure and ground state.", "r²SCAN can choose the wrong magnetic order, or give one to a crystal that really has none."], "caution": "The crystal's structure or ground state is in some doubt; see the notes after the results.", "values": {"infrared_active_lines": 15, "strongest_line_cm-1": null}, "structure": {"cell": {"a": 13.312, "b": 3.984, "c": 5.724, "beta": 115.42}, "sites": [["Cu", "2a", 0, 0, 0], ["Mn", "2a", 0.3331, 0, 0.3249], ["Ga", "2a", 0.6611, 0, 0.6381], ["Se", "2a", 0.1585, 0, 0.8938], ["Se", "2a", 0.5013, 0, 0.2332], ["Se", "2a", 0.8334, 0, 0.5933]], "relaxed_in": "r²SCAN", "starting_structure": "a calculated one, made by putting other elements into a structure from the Materials Project or the Crystallography Open Database and relaxing it with the learned potential PET-OMat"}, "ground_state": {"method": "r²SCAN", "program": "dft", "energy_above_hull_meV_per_atom": 22, "magnetic_order": "antiferromagnetic"}, "notes_on_the_results": {"notes": ["HSE06 gave no electronic permittivity. The response to a field didn't converge with the k-points of our usual mesh, and no finer one was run. So PBEsol stood in for HSE06, with a U of 3.9 eV on Mn. In our tests PBEsol+U's value was 8 to 34% above HSE06's in seven magnets, and 81% in one with a narrow gap, so it doesn't compare well with another crystal's in HSE06. In PBEsol+U the least direct gap is only 0.28 eV, under our limit of 0.3 eV, below which the response to a field may not be converged. So the spectrum's numbers are only as calculated, and none but the number of lines counts as a value.", "The Born charges, as means over directions and each element's atoms, are 0.86 for Cu, 1.92 for Mn, 2.66 for Ga and −1.81 for Se. A line's dipole needn't follow from the mean Born charges, since their principal values run from −2.54 to −1.04 for Se.", "The highest longitudinal wave lies at 273 cm⁻¹.", "The remaining notes are on the crystal's structure and ground state.", "Without a U, the gap in r²SCAN of a compound with moments on an open d shell can be several times too narrow."]}, "run_times": {"this_property": ["r²SCAN finite-difference Γ-point phonons with their ground state (12 atoms, 160 k-points, spin-polarised): 14 min on 16 vCPUs (AMD EPYC).", "r²SCAN single point with Berry-phase polarisation, 37 runs (12 atoms, 210 k-points, spin-polarised): 44 to 99 s each on 16 vCPUs (AMD EPYC), summing to 42 min.", "HSE06 single point (12 atoms, 48 k-points, spin-polarised): 97 s on 16 vCPUs (AMD EPYC).", "HSE06 DFPT permittivity and Born charges with their ground state (12 atoms, 48 k-points, spin-polarised): 40 min on 32 vCPUs (AMD EPYC).", "PBEsol+U single point, 4 runs (12 atoms, spin-polarised): from 12 s (24 k-points, light settings) to 26 s (48 k-points) on 4 vCPUs (AMD EPYC), summing to 75 s.", "PBEsol+U single point (12 atoms, 160 k-points, spin-polarised): 32 s on 16 vCPUs (AMD EPYC).", "PBEsol+U search for the lowest filling of the orbitals, 2 runs (12 atoms, 12 k-points, spin-polarised, light settings): 12 to 22 s each on 4 vCPUs (AMD EPYC).", "PBEsol+U single point with band energies, 2 runs (12 atoms, 160 k-points, spin-polarised): 26 s (bands at 14 k-points) and 64 s (bands at 245 k-points) on 16 vCPUs (AMD EPYC).", "PBEsol+U DFPT permittivity and Born charges with their ground state (12 atoms, 160 k-points, further k-points of its own for the field's response, spin-polarised): 6.5 min on 16 vCPUs (AMD EPYC).", "Together these used 39 vCPU-hours."]}}